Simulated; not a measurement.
{"fragment": "N", "formula": "N", "covered_by": "CH*, 10 in the cell, or 9.8 a nm²", "face": "Ru(0001)", "about": "Part of a network of reactions for the thermal atomic layer deposition of Ru on itself. The slab was cut from the crystal at rev-vdW-DF2's lattice (a = 2.711, c = 4.276 Å), and is 6.4 Å thick, with its lowest 50% of atoms held. In rev-vdW-DF2's tests of this slab with Cl, CO and an adatom, a finer k-mesh than the energies' moved an energy of adsorption by up to 0.01 eV (0.5%), a wider cell (where the site was the same) by 0.01 eV (0.6%), and more held layers by 0.07 eV (3.3%), where the percentages are of those energies' mean size.", "method": "Plane-wave PAW DFT in our DFT code. rev-vdW-DF2 made the structures and vibrations, from starts that learned potentials proposed, and r²SCAN+rVV10, optB88-vdW and RPBE are single points on those structures. optB88-vdW is close kin to rev-vdW-DF2, so their agreement shows little. RPBE has no dispersion, so it binds large fragments too weakly, to the slab and to each other. A star marks what is adsorbed. Energies are electronic, with no zero-point energy unless they say so. PET-MAD ran with D3 dispersion. The slab is Ru64, with its lowest 32 atoms held, in a cell of 1.02 nm² by 22.5 Å, with a dipole correction. Its k-mesh is 2×2 shifted for structures and 3×3 shifted for energies, which are extrapolated from a Gaussian smearing of 0.2 eV. Each energy had a search for lower electronic states. rev-vdW-DF2's also tested for a magnet, and the other methods have spin only where it found one. In a bond or a structure the slab's atoms are marked (s) and the layer's (l), and z is from the slab's highest atom under the layer alone. Atoms count as bonded within 1.22 times the sum of their covalent radii plus 0.1 Å, and hollows of different stacking aren't told apart. Wavenumbers are with the slab held still, so by the reduced mass the stretch of a bond to one of its atoms is too low, by up to about half where that atom is much the lighter. The layer is held still too, so the stretch of a heavy atom's bond to one of its light atoms can be several times too low. The layer's copies are spectators, and whatever the equation names is added to them. Every structure has that same count, which stay whole on the slab but are arranged anew, and its energy is taken against the layer alone, as its own search arranged it, which needn't be the lowest way. What is added can squeeze the spectators into the rest of a small cell, which can cost more than on a wide face at this coverage. Only a metal atom that is added, bare or in a complex, may bond to spectators, and not if one of its ligands is their like. Any other bond to one counts as another species, and so as another step. Whether such a layer would form, or last at a process's temperature, isn't tested here.", "the_layer_alone_in_rev-vdW-DF2": {"copies_by_their_bonds": {"C to 3 Ru": 10}}, "known_errors": ["Against 9 binding energies of H, O and small molecules on Ru, Rh and Ir, derived from measurements, the mean absolute error was 0.33 eV (29% of the mean size) in rev-vdW-DF2, 0.49 (43%) in r²SCAN+rVV10, 0.33 (29%) in optB88-vdW and 0.29 (25%) in RPBE. In rev-vdW-DF2, all of them were too strong. RPBE's error is mostly that of NH₃ and two alkanes, which it binds too weakly or not at all. In rev-vdW-DF2, 7 differences between them of over 0.2 eV (0.61 on average) were 25% off, and 100% had the right sign. So rev-vdW-DF2 missed our pass mark (0.2 eV and 25%, with differences under 50% off and 85% right in sign). Trends between faces are barely tested. No measured case had a halogen, a precursor or a large ligand, or was on Mo or a compound.", "That check is of clean faces. Among spectators only two values were checked, water's binding among O on Ru and CO's barrier to burning among O on Rh (with 0.44 of a layer, against the measured 0.5), and the mean absolute error was 0.18 eV (20% of the mean size) in rev-vdW-DF2, 0.33 (37%) in r²SCAN+rVV10, 0.18 (21%) in optB88-vdW and 0.27 (30%) in RPBE. These are too few for a pass.", "A lower arrangement may exist. A fragment that is no step's reactant has seldom had such a start.", "Of 161 random states and tops on covered faces, a search twice as long from another seed found one lower by over 0.1 eV for 29 (18%), by 1.12 eV at most, and only a higher one for 25. It found one for 1 of the 2 that had none.", "In 14 random cases with no spin in the narrower cells, VASP's r²SCAN+rVV10 gave the saddles' heights over their two ends within 0.008 eV of this program's on average (1.0% of their mean size), and 0.04 eV at worst."], "search": "The learned potential PET-MAD relaxed 56 starts, and then 32 changes to the lowest. Some were set aside, as two spectators came within bonding distance (3 starts). Another learned potential relaxed the lowest again. DFT relaxed 3 of the proposed structures.", "reaction": "NH3(g) → N* + 1.5 H2(g)", "its_energy_eV": {"covered": {"rev-vdW-DF2": 0.36, "r²SCAN+rVV10": 0.45, "optB88-vdW": 0.37, "RPBE": 0.81, "range": "0.45 eV, 90% of their mean size (0.09 eV without RPBE)", "signs": "agree"}, "clean": {"rev-vdW-DF2": -0.37, "r²SCAN+rVV10": -0.38, "optB88-vdW": -0.38, "RPBE": 0.05}}, "rise_from_the_clean_face_eV": {"rev-vdW-DF2": 0.73, "r²SCAN+rVV10": 0.83, "optB88-vdW": 0.74, "RPBE": 0.76, "range": "0.10 eV, 13% of their mean size (0.10 eV without RPBE)", "signs": "agree"}, "in_rev-vdW-DF2": {"bonded": "N to 3 Ru", "bonded_on_the_clean_face": "N to 3 Ru", "bonds_to_the_slab_Å": {"N1–Ru(s)": [1.89, 1.9, 2.04]}, "bader_charge_e": -0.82, "work_function_eV": {"the_layer_alone": 4.29, "with_it": 4.36}, "wavenumbers_cm-1": "411 501 575", "to_the_nearest_spectators_Å": ["N1–C(l) 2.89", "N1–C(l) 2.91", "N1–C(l) 4.19"], "structure_Å": "N1 0.00 0.00 0.98; Ru(s) -1.53 -0.90 -0.03; Ru(s) 1.21 -0.89 -0.16; Ru(s) -0.20 1.50 -0.16; C(l) -2.88 -0.06 1.22; C(l) -1.46 -2.50 1.22; C(l) 1.14 -4.03 1.26"}, "run_times": ["a search for a fragment's layers with the learned potential PET-MAD (104 atoms): 704 s on 16 vCPUs (AMD EPYC).", "anneals by molecular dynamics, and relaxations with a learned potential, and not DFT (84 atoms): 109 s on one shared H100.", "relaxations with a learned potential, and not DFT, 2 runs (84 to 85 atoms): 1 s each on one shared H100.", "rev-vdW-DF2 relaxation of a slab in our DFT code, 7 runs (84 to 85 atoms): 39 to 93 s each on 16 vCPUs (AMD EPYC).", "rev-vdW-DF2 single point on a slab in our DFT code, with a search for lower electronic states, 3 runs (84 to 85 atoms): 26 to 254 s each on 16 vCPUs (AMD EPYC).", "a search for a fragment's poses with the learned potential PET-MAD (65 atoms): 30 s on 16 vCPUs (AMD EPYC).", "a search for a fragment's poses among spectators with the learned potential PET-MAD (85 atoms): 172 s on 16 vCPUs (AMD EPYC).", "r²SCAN+rVV10 single point on a slab in our DFT code, with a search for lower electronic states, 2 runs (84 to 85 atoms): 123 to 128 s each on 16 vCPUs (AMD EPYC).", "optB88-vdW single point on a slab in our DFT code, with a search for lower electronic states, 2 runs (84 to 85 atoms): 40 to 185 s each on 16 vCPUs (AMD EPYC, Intel Xeon).", "RPBE single point on a slab in our DFT code, with a search for lower electronic states, 2 runs (84 to 85 atoms): 27 to 35 s each on 16 vCPUs (AMD EPYC).", "rev-vdW-DF2 force constants of an adsorbate by finite differences in our DFT code (85 atoms): 125 s on 16 vCPUs (AMD EPYC)."]}